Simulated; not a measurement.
{"formula": "Ni5Ir", "space_group": "P-62m", "property": "Bader charges", "method": {"name": "r²SCAN, with Bader's analysis of the density", "program": "our DFT code", "known_error": "In our tests on over 100 crystals, our DFT code's and VASP's mean charges of an element differed by 0.01 e in the median, and by about 0.3 e at most, in perchlorates, where our DFT code's match a calculation with all the electrons."}, "notes": ["A Bader charge is not an oxidation state: in a salt it's usually smaller, and in an alloy it also counts how the atoms share the space.", "Our own script averages the atoms' charges, and gives any maximum of the density on a bond between two like atoms of a non-metal or metalloid to those atoms.", "Electrons between the atoms, as in an electride, count as an atom's unless the density has a maximum there.", "The values leave out spin–orbit coupling.", "The remaining notes are on the crystal's structure and ground state.", "The magnetic orders were compared without spin–orbit coupling, which is strong on Ir, and can change which is lowest.", "r²SCAN can give a metal moments that are too large, or that the real one lacks, and can choose the wrong order."], "structure": {"cell": {"a": 4.356, "c": 4.116}, "sites": [["Ni", "2c", "1/3", "2/3", 0], ["Ni", "3g", 0.3398, 0, 0.5], ["Ir", "1a", 0, 0, 0]], "relaxed_in": "r²SCAN", "starting_structure": "a calculated one from the Alexandria database"}, "values": {"mean_charges_e": {"Ni": 0.11, "Ir": -0.53}, "mean_basin_volumes_Å3": {"Ni": 10.3, "Ir": 16.0}}, "ground_state": {"method": "r²SCAN", "program": "our DFT code", "energy_above_hull_meV_per_atom": 27, "magnetic_order": "ferromagnetic"}, "notes_on_the_results": {"notes": ["The remaining notes are on the crystal's structure and ground state.", "Another structure of this formula, one from Alexandria in space group C2/m, lies 13 meV per atom below the crystal."]}, "run_times": {"this_property": ["Our DFT code, r²SCAN single point with Bader charges (6 atoms, 12×12×12 k-mesh, spin-polarised): 2.0 min on 4 vCPUs (AMD EPYC)."]}}